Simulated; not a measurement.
{"formula": "PdPtSb", "space_group": "P4/nmm", "property": "optical response and colour of a metal", "method": {"name": "r²SCAN", "program": "dft", "known_error": "In our tests on 21 metals, its reflectance near 633 nm missed the measured one by 4 percentage points in the median, but by 19 to 28 in copper, TiN and AuAl₂, and in an earlier test by 38 in VN."}, "notes": ["The spectrum is that of independent particles, without local fields or spin–orbit coupling. The free electrons' damping isn't calculated, but taken as 0.1 eV. The transitions between bands are smeared by 0.1 eV, and their lifetimes, which would smooth peaks and dips, are left out.", "A reflectance is a flat surface's at normal incidence, and the colour is that of its mirror reflection in daylight. They and ε are means over polarisations. The film is free-standing and has that mean ε, and the sunlight is AM1.5G. The sphere is far smaller than the wavelength, and a value for a range is a mean over photon energy. The dip is the lowest clear local minimum from 390 to 750 nm, and its place is only rough.", "The lowest plasmon is taken as the first energy at which ε₁ rises through zero with an ε₂ under 2, or under 5 if that zero is sharp. The strongest peak of energy loss can lie far higher. Over 8 eV ε₁ often grazes zero, so the plasmon can be many eV wide, and another zero could have counted. Its energy hasn't been tested against measurement."], "values": {"unscreened_plasma_energy_of_free_electrons_eV": 4.94, "least_unscreened_plasma_energy_over_polarisations_eV": 4.89, "polarisation_of_plasmon_and_onset": "none, as they are those of the mean ε", "lowest_plasmon_eV": 14.27, "interband_onset_eV": null, "reflectance_percent": {"450 nm": 43, "550 nm": 52, "633 nm": 57, "650 nm": 58}, "permittivity_at_633_nm": {"ε1": -4.1, "ε2": 18}, "dip_in_reflectance": {"wavelength_nm": 410, "reflectance_percent": 41}, "interband_ε2": {"0.5 eV": 36, "0.75 eV": 29, "1 eV": 33, "1.25 eV": 31, "1.5 eV": 22, "2 eV": 17, "3 eV": 11, "5 eV": 7.7}, "plasmonic_quality_−ε1/ε2_at_633_nm": 0.23, "colour_CIELAB": {"L*": 77, "a*": 2, "b*": 9, "C*": 10}, "sunlight_absorbed_by_an_opaque_piece_percent": 41, "daylight_through_a_10_nm_film_percent": 31, "width_of_hyperbolic_range_eV": 0.0, "absorption_of_a_small_sphere_in_water_um2_per_um3": {"400 to 700 nm": 19, "700 to 1350 nm": 5.5}, "mean_interband_ε2_from_800_to_2500_nm": 30}, "structure": {"origin_choice": 2, "cell": {"a": 4.088, "c": 6.545}, "sites": [["Pd", "2c", 0.25, 0.25, 0.3195], ["Pt", "2a", 0.75, 0.25, 0], ["Sb", "2c", 0.25, 0.25, 0.7201]], "relaxed_in": "r²SCAN", "starting_structure": "a calculated one from the Alexandria database"}, "ground_state": {"method": "r²SCAN", "program": "dft", "energy_above_hull_meV_per_atom": 99, "magnetic_order": "none"}, "notes_on_the_results": {"notes": ["The free electrons' plasma energy is 4.94 eV (5.0 across c and 4.9 along c). The mean ε₁ first rises through zero at 2.65 eV, but with an ε₂ of 11 that is too damped to count as a plasmon. The lowest zero that is sharp, or has little loss, is the plasmon at 14.27 eV.", "Up to 8 eV, the mean ε₂ of the transitions between bands has a local peak of 14 at 3.3 eV. It is already over 1 at 0.3 eV, the lowest energy that is looked at, so no onset is given. A clear window, in which it stays under 1 just above the plasmon, is looked for only where the plasmon lies under 5 eV.", "At 633 nm, depending on the polarisation, it reflects 56% across c and 59% along c, a contrast of 3 points.", "The absorption of a small sphere of it in water has no strong, clear peak between 0.5 and 5 eV, but rises to 57 μm² per μm³ by 5 eV. The sphere's plasmon needs ε₁ near −3.5 and a small ε₂.", "From 6.04 eV to 7.45 eV, ε₁ is negative for one polarisation and positive for another, and that is the widest of several such stretches. But to count as hyperbolic it has to be larger in size than ε₂ in both, and no such range is 0.05 eV wide. Within that stretch it comes nearest at 7.24 eV, where ε is 0.40 + 5.6i across c and −1.4 + 6.8i along c."]}, "run_times": {"this_property": ["r²SCAN single point with independent-particle optics (6 atoms, 576 k-points, 107 bands, k·p interpolation between the k-points): 63 s on 4 vCPUs (Intel Xeon)."]}}